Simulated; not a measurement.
{"formula": "LaCuZnFeO6", "space_group": "Pc", "property": "band gap", "method": {"name": "HSE06, without phonons or spin–orbit coupling", "program": "dft", "known_error": "In our tests on 44 magnetic insulators of 3d metals, HSE06 missed the measured gap, mostly an edge of absorption, by 0.7 eV on average, and was usually too wide."}, "notes": ["Whether the gap is direct is judged in the zone of the magnetic cell, which is twice as large as the crystal's primitive cell and folds its bands.", "HSE06 can hold up moments and open a false gap in a compound that is really a metal, as many with one d electron or a mixed valence are.", "The remaining notes are on the crystal's structure and ground state.", "r²SCAN binds monovalent Cu in oxides too weakly against divalent Cu and the metal, by about 0.1 eV for each Cu atom in our test against measurement. So it makes Cu₂O unstable against CuO and Cu, though the real one is stable.", "r²SCAN+U can choose the wrong magnetic order, or give one to a crystal that really has none."], "structure": {"cell": {"a": 5.143, "b": 5.344, "c": 9.35, "beta": 120.48}, "sites": [["La", "2a", 0, 0.2331, 0], ["Cu", "2a", 0.2457, 0.2495, 0.7503], ["Zn", "2a", 0.4267, 0.2682, 0.4853], ["Fe", "2a", 0.7219, 0.2536, 0.2475], ["O", "2a", 0.0616, 0.5008, 0.81], ["O", "2a", 0.08, 0.0239, 0.305], ["O", "2a", 0.4139, 0.4831, 0.6783], ["O", "2a", 0.4389, 0.0357, 0.6778], ["O", "2a", 0.5827, 0.2631, 0.0275], ["O", "2a", 0.7874, 0.2448, 0.4598]], "relaxed_in": "r²SCAN+U (U = 2.5 eV on Fe)", "starting_structure": "a calculated one from the Alexandria database"}, "values": {"band_gap_eV": 1.18, "gap_type": "indirect, but nearly direct", "least_direct_gap_eV": 1.2, "sizes_of_the_largest_moments_within_atomic_spheres_μB": {"Fe": 3.24}}, "ground_state": {"method": "r²SCAN+U", "program": "dft", "energy_above_hull_meV_per_atom": 138, "band_gap_eV": 0.29, "magnetic_order": "antiferromagnetic"}, "run_times": {"this_property": ["HSE06 single point with band energies, 3 runs (40 atoms, 16 k-points, spin-polarised): from 92 s (bands at 3 k-points) to 2.3 min (bands at 7 k-points) on 32 vCPUs (AMD EPYC), summing to 5.6 min."]}}